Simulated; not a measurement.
{"formula": "SrYCuSe2S", "space_group": "Cmcm", "property": "quasiparticle band gap", "method": {"name": "G₀W₀ from r²SCAN with the DFT code's correction for the incomplete basis, without phonons or spin–orbit coupling, but for the values that name the coupling", "program": "The DFT code, with the basis correction from", "known_error": "In our tests on 40 compounds of Cu, G₀W₀ from r²SCAN with the basis correction and the self-energy's diagonal alone missed 26 measured band gaps by 0.3 eV on average (by 14% in the median) and by 0.8 at worst, and was too wide in 6 and too narrow in 20. It lay from 0.19 eV below to 0.78 eV above the 14 measured optical gaps, which excitons can lower, and differed from them by 7% in the median. Spin–orbit coupling was included in those tests."}, "notes": ["For the gap with spin–orbit coupling, each band edge is moved as the coupling moves it in r²SCAN.", "Excitons absorb light below this gap: by some tens of meV in a covalent semiconductor, by up to several tenths of an eV in an oxide, and by 1 to 4 eV where molecular ions or separate groups, such as NO₂⁻ or VO₄³⁻, hold them.", "Coordinates of k are in the reciprocal axes of the conventional cell."], "values": {"band_gap_eV": 2.35, "gap_type": "indirect", "valence_top_at": "Γ", "conduction_bottom_at": "zone-boundary point k = (0, 1, 0)", "least_direct_gap_eV": 2.65, "least_direct_gap_at": "zone-boundary point k = (0, 1, 0)", "numerical_error_eV": 0.25, "quasiparticle_weight_at_valence_top": 0.73, "quasiparticle_weight_at_conduction_bottom": 0.79, "gap_between_the_same_states_in_r²SCAN_eV": 1.36, "gap_between_the_same_states_with_bare_exchange_eV": 9.4, "band_gap_with_spin_orbit_eV": 2.33, "least_direct_gap_with_spin_orbit_eV": 2.64}, "structure": {"cell": {"a": 4.041, "b": 13.399, "c": 10.32}, "sites": [["Sr", "4c", 0, 0.2613, 0.25], ["Y", "4a", 0, 0, 0], ["Cu", "4c", 0, 0.5253, 0.25], ["Se", "8f", 0, 0.3586, 0.5661], ["S", "4c", 0, 0.9294, 0.25]], "relaxed_in": "r²SCAN", "starting_structure": "a calculated one from the Open Quantum Materials Database"}, "ground_state": {"method": "r²SCAN", "program": "dft", "energy_above_hull_meV_per_atom": 0, "band_gap_eV": 1.36, "magnetic_order": "none"}, "notes_on_the_results": {"notes": ["On 48 k-points, with the screening and the empty bands cut off at 100 eV, G₀W₀'s gap is an unconverged 1.90 eV between the final edge states. Extrapolating the mesh, from 24 and 48 points, changes that by +0.01 eV. The DFT code's own correction for the incomplete basis, taken from two further runs on that finer mesh, one without it and one with it and with the program's own choice of bands and screening cutoff, changes it by +0.44 eV. The numerical error is about ±0.25 eV, mostly from the basis. The basis's share of that error isn't measured for this crystal, but is taken as 40% of the correction, and at least 0.25 eV.", "The compact d levels of Cu converge very slowly with the basis in GW, so where they form a band edge, the gap rests on the DFT code's correction for that basis, and may be off by a few tenths of an eV.", "As is usual, this G₀W₀ takes only the self-energy's diagonal, and linearises the quasiparticle equation. The weights Z are from the runs without the basis correction.", "The DFT code gives the quasiparticle levels and their correction for the basis, and our own scripts extrapolate them in k-points and interpolate them onto a denser mesh of k-points."]}, "run_times": {"this_property": ["G₀W₀@r²SCAN quasiparticle energies with their ground state, 2 runs (12 atoms, 712 bands, 100 eV screening cutoff): 20 s (24 k-points) and 40 s (48 k-points) on 16 vCPUs (AMD EPYC).", "r²SCAN single point with band energies (12 atoms, 48 k-points, bands at 11 k-points): 16 s on 4 vCPUs (Intel Xeon).", "G₀W₀@r²SCAN quasiparticle energies without the basis correction, with their ground state (12 atoms, 48 k-points, 712 bands, 100 eV screening cutoff): 4.9 min on 4 vCPUs (Intel Xeon).", "G₀W₀@r²SCAN quasiparticle energies with the basis correction, with their ground state (12 atoms, 48 k-points, 440 bands, 100 eV screening cutoff): 4.8 min on 4 vCPUs (Intel Xeon).", "r²SCAN+SOC single point with band energies (12 atoms, 48 k-points, with a search for the band edges over many further k-points): 13 s on 16 vCPUs (AMD EPYC).", "Together these used 59 vCPU-minutes."]}}